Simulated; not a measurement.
{"formula": "CaLa3Rh", "space_group": "Pm-3m", "property": "Bader charges", "method": {"name": "r²SCAN, with Bader's analysis of the density", "program": "our DFT code", "known_error": "In our tests on over 100 crystals, our DFT code's and VASP's mean charges of an element differed by 0.01 e in the median, and by about 0.3 e at most, in perchlorates, where our DFT code's match a calculation with all the electrons."}, "notes": ["A Bader charge is not an oxidation state: in a salt it's usually smaller, and in an alloy it also counts how the atoms share the space.", "Our own script averages the atoms' charges, and gives any maximum of the density on a bond between two like atoms of a non-metal or metalloid to those atoms.", "Electrons between the atoms, as in an electride, count as an atom's unless the density has a maximum there."], "structure": {"cell": {"a": 5.714}, "sites": [["Ca", "1a", 0, 0, 0], ["La", "3c", 0, 0.5, 0.5], ["Rh", "1b", 0.5, 0.5, 0.5]], "relaxed_in": "r²SCAN", "starting_structure": "a calculated one from the Alexandria database"}, "values": {"mean_charges_e": {"Ca": 0.65, "La": 0.47, "Rh": -2.06}, "mean_basin_volumes_Å3": {"Ca": 29.5, "La": 40.8, "Rh": 34.6}}, "ground_state": {"method": "r²SCAN", "program": "our DFT code", "energy_above_hull_meV_per_atom": 78, "magnetic_order": "none"}, "repeats": [{"of": "Bader's analysis", "report": ["The program critic2 divided VASP's r²SCAN density of our DFT code's structure among the atoms by Bader's method.", "Bader charges, in e, as each element's mean: Ca +0.63, La +0.47 and Rh −2.03."]}], "run_times": {"this_property": ["Our DFT code, r²SCAN single point with Bader charges (5 atoms, 500 k-points): 14 s on 4 vCPUs (Intel Xeon)."]}}